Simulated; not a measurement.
{"formula": "Ni2CoMn3(PO4)6", "space_group": "P1", "property": "band gap and magnetic moments under pressure", "method": {"name": "r²SCAN+U (U = 2.4 eV on Ni, 2.3 eV on Co and 1.7 eV on Mn), from cells of slightly less and more volume with the shape and atoms relaxed, at 0 K", "program": "dft", "known_error": "In our tests of r²SCAN on nine mostly stiff crystals without moments, the gap's dE/d ln V was on average 1.0 eV from the measured one and its dE/dP 7 meV per GPa, though a soft crystal's error per GPa can be many times that, and those tests say nothing of a magnet's slopes."}, "notes": ["The remaining notes are on the crystal's structure and ground state.", "In our tests on oxides, the gap in r²SCAN with a U missed measured ones by 0.5 eV on average, and was about as often too wide as too narrow.", "r²SCAN+U can choose the wrong magnetic order, or give one to a crystal that really has none.", "With a U, an order of the d orbitals can distort a crystal far more than it really does."], "caution": "Some of these results are doubtful; see the notes after them.", "values": {"gap_slope_with_pressure_meV_per_GPa": null, "gap_slope_with_log_volume_eV": null, "least_direct_gap_slope_with_log_volume_eV": null, "log_moment_slope_with_log_volume": null, "hydrostatic_bulk_modulus_GPa": null}, "structure": {"cell": {"a": 8.248, "b": 8.295, "c": 8.396, "alpha": 60.53, "beta": 61.13, "gamma": 61.46}, "sites": [["Ni", "1a", 0, 0, 0], ["Ni", "1a", 0.4972, 0.4987, 0.5013], ["Co", "1a", 0.3549, 0.3556, 0.3614], ["Mn", "1a", 0.1351, 0.1434, 0.1457], ["Mn", "1a", 0.6388, 0.6434, 0.6418], ["Mn", "1a", 0.8564, 0.8579, 0.8614], ["P", "1a", 0.0392, 0.7524, 0.4655], ["P", "1a", 0.2487, 0.5429, 0.9585], ["P", "1a", 0.4591, 0.037, 0.7494], ["P", "1a", 0.5432, 0.9554, 0.2499], ["P", "1a", 0.7459, 0.4609, 0.0402], ["P", "1a", 0.9498, 0.2523, 0.5506], ["O", "1a", 0.0463, 0.9198, 0.2663], ["O", "1a", 0.0835, 0.7445, 0.9386], ["O", "1a", 0.1127, 0.3133, 0.5181], ["O", "1a", 0.1899, 0.379, 0.991], ["O", "1a", 0.2387, 0.5942, 0.4495], ["O", "1a", 0.2603, 0.0426, 0.9065], ["O", "1a", 0.308, 0.5128, 0.1166], ["O", "1a", 0.3823, 0.9846, 0.1919], ["O", "1a", 0.4096, 0.5656, 0.7554], ["O", "1a", 0.4504, 0.2386, 0.5897], ["O", "1a", 0.507, 0.8826, 0.6703], ["O", "1a", 0.5142, 0.1156, 0.3067], ["O", "1a", 0.5631, 0.7515, 0.4158], ["O", "1a", 0.5862, 0.4483, 0.2389], ["O", "1a", 0.6175, 0.9915, 0.8251], ["O", "1a", 0.6736, 0.5088, 0.881], ["O", "1a", 0.7465, 0.934, 0.0865], ["O", "1a", 0.747, 0.4147, 0.5741], ["O", "1a", 0.8219, 0.6175, 0.9994], ["O", "1a", 0.8807, 0.68, 0.5035], ["O", "1a", 0.9071, 0.2617, 0.0492], ["O", "1a", 0.9344, 0.0852, 0.7518], ["O", "1a", 0.9766, 0.1964, 0.3937], ["O", "1a", 0.9955, 0.8205, 0.625]], "relaxed_in": "r²SCAN+U (U = 2.4 eV on Ni, 2.3 eV on Co and 1.7 eV on Mn)", "starting_structure": "a calculated one from the Materials Project"}, "ground_state": {"method": "r²SCAN+U", "program": "dft", "energy_above_hull_meV_per_atom": 40, "band_gap_eV": 0.74, "magnetic_order": "ferrimagnetic", "kind_of_order_is_decided_in_this_method": false}, "notes_on_the_results": {"notes": ["Under pressure the cell's shape doesn't follow smoothly, so the numbers that follow may be far off, and don't count as results. With 2% less and more volume (steps of 0.02 in ln V), and the shape and atoms relaxed, in the same magnetic order, the pressure changes by +3.14 and −2.85 GPa, which is a bulk modulus of 150 GPa. Each 1% of volume changes a by 0.32%, b by 0.40% and c by 0.41%, and the angles too. The r²SCAN+U gap changes by −19 meV when squeezed and by −1 meV when stretched. Those make no single slope. The squeezed side alone gives a dE/d ln V of 0.93 eV and the stretched side −0.07, and neither counts as a result. The least direct gap changes by −32 meV when squeezed and by −7 meV when stretched. Those make no single slope. The squeezed side alone gives a dE/d ln V of 1.60 eV and the stretched side −0.33, and neither counts as a result. The integral of the spin density's size, which is 0.51 μB per atom, changes by −0.45% when squeezed and by +0.49% when stretched, so d ln m/d ln V is 0.23.", "The remaining notes are on the crystal's structure and ground state.", "The crystal's relaxation began in space group R3 with 36 atoms in the primitive cell, and didn't keep that symmetry."]}, "run_times": {"this_property": ["r²SCAN+U relaxation in a fixed cell, 11 runs (36 atoms, 5×5×5 k-mesh, spin-polarised): from 5.3 min (4 steps) to 11 min (12 steps) on 16 vCPUs (AMD EPYC), summing to 94 min.", "r²SCAN+U single point with band energies, 3 runs (36 atoms, 5×5×5 k-mesh, bands at 51 k-points, spin-polarised): 2.0 to 2.8 min each on 16 vCPUs (AMD EPYC), summing to 7.3 min.", "Together these used 27 vCPU-hours."]}}